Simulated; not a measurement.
{"formula": "BeO", "space_group": "P6_3mc", "property": "point defect", "of": {"defect": "interstitial H"}, "method": {"name": "HSE06 supercell at one k-point, with the atoms relaxed from where r²SCAN left them after a search in PBEsol, and corrected for its size, with r²SCAN's changes of energy in a larger supercell of 224 atoms", "program": "VASP 6.6.1, with our DFT code for the band gap and the permittivities, and pydefect 0.10.1 for the correction", "known_error": "Hydrogen's levels were 0.09 eV from measured ones on average in eight semiconductors, though in wide gaps it came out deep where a shallow state is also seen; those tests had no larger supercell and no relaxation in the hybrid."}, "notes": ["Charges from +1 to −1 were calculated, in a supercell of 104 atoms whose images lie 9.7 Å apart. There, at one mean-value k-point, away from Γ, VASP relaxed ten defect structures with PBEsol, and then, with r²SCAN, the best at each charge that the defect held. A relaxation stops, often at its first step in the second functional, once it is predicted to gain under 4 meV more in the first or 8 meV in the second, and that gain is counted. One that runs out of steps may have up to 50 meV left. The size correction (after Kumagai and Oba) uses a static permittivity of 6.7 to 7.5 by axis.", "Only the nearest neighbours are listed, so longer bonds may be left out.", "The remaining notes are on the crystal's structure and ground state.", "The gap in r²SCAN is typically 20 to 30% too narrow, by our tests."], "caution": "Some of these results are doubtful; see the notes after them.", "values": {"host_band_gap_eV": 9.57, "stable_charges": [1, -1], "transition_levels": [{"charges": "+1/-1", "above_valence_band_eV": 5.28, "below_conduction_band_eV": 4.29}]}, "structure": {"cell": {"a": 2.691, "c": 4.37}, "sites": [["Be", "2b", "1/3", "2/3", 0], ["O", "2b", "1/3", "2/3", 0.3777]], "relaxed_in": "r²SCAN", "starting_structure": "a measured one from the Crystallography Open Database"}, "ground_state": {"method": "r²SCAN", "program": "our DFT code", "energy_above_hull_meV_per_atom": 0, "magnetic_order": "none"}, "notes_on_the_results": {"notes": ["VASP then relaxed the perfect cell and three of the defect's structures in HSE06, on the same lattice. The perfect cell's atoms hardly moved. The valence-band top is the perfect cell's highest level, moved by r²SCAN's step from its k-point to the true top, and the gap of 9.6 eV is HSE06's by our DFT code.", "With r²SCAN, VASP also relaxed the states that are stable or nearly so in a larger supercell, of 224 atoms whose images lie 12.5 Å apart, and corrected them likewise. That changed their energies by −0.02 eV at +1, −0.01 eV at 0 and −0.03 eV at −1. HSE06 wasn't run in that cell, and its energies at those charges are given the same changes.", "As the Fermi level rises through the gap, the defect's charge goes from +1 to −1. (+1/−1) lies 5.28 eV above the valence-band top and 4.29 eV below the conduction-band bottom. It takes more than one electron at once (negative U), and there the charge 0 lies 0.47 eV higher.", "Counting from the valence-band top, the study from r²SCAN's energies, in the same gap, has (+1/−1) at 5.32 eV.", "At a charge of +1, it has 1 O at 0.99 Å. At a charge of −1, it has 3 Be at 1.43 Å.", "The defect's own relaxation in HSE06 gained 0.00 eV at +1, 0.00 eV at 0 and 0.01 eV at −1.", "From H₂ gas at 1000 K and 1 bar, whatever else that would form, H⁺ costs −0.83 eV with the Fermi level at the valence-band top.", "The following capture's numbers are only for information, and aren't settled, since one of its two states isn't counted as stable. At a charge of −1 the defect can capture a hole from the valence-band top, which frees 4.81 eV. The atoms then move, by 1.5 amu^½ Å in mass-weighted distance, and give 2.34 eV to phonons, so the emission peaks at 2.47 eV. Of that relaxation, 0.43 eV is the correction for the cell's size, mostly for the ions' polarisation beyond it. The motion and its forces are only those within the cell. By the forces that set off that motion, the phonons' mean energy is 105 meV, and so the Huang–Rhys factor is 22. That makes the band 1.17 eV wide at half its height in the cold, and 1.19 eV at 300 K. The two states' parabolas cross 0.65 eV up, which is the classical barrier to capture without light. Any error in HSE06's gap passes into these energies. This capture is at the level (0/−1), 4.81 eV above the valence-band top and 4.76 eV below the conduction-band bottom. That isn't among the levels above, since the state at a charge of 0 misses being stable by 0.47 eV where it comes nearest. In that state, with one unpaired electron and 50% of the atoms' spin on one H, it has 3 Be at 1.69 Å and 6 O at 1.89 to 2.00 Å.", "HSE06 often makes so wide a gap too narrow, by a few tenths of an eV or, in the widest, by over 2 eV, so levels may lie further from one edge or both than is given, and one just inside the true gap may be missed."]}, "run_times": {"this_property": ["Our DFT code, r²SCAN single point (4 atoms, 486 k-points): 7 s on 4 vCPUs (Intel Xeon Platinum 8259CL).", "Our DFT code, HSE06 single point (4 atoms, 245 k-points): 2 s on 16 vCPUs (AMD EPYC).", "Our DFT code, r²SCAN single point with band energies (4 atoms, 847 k-points, bands at 4 k-points): 4 s on 4 vCPUs (AMD EPYC).", "Our DFT code, r²SCAN DFPT Γ-point phonons, permittivity and Born charges with their ground state (4 atoms, 486 k-points, 486-point k-mesh for the density and further k-points of its own for the field's response): 9 s on 4 vCPUs (AMD EPYC).", "pydefect, finite-size charge corrections, 15 runs: 2 to 3 s each on 4 vCPUs (AMD EPYC), summing to 34 s.", "Its runs, timed or not, include those on the perfect crystal, and the semilocal search for the defect's structures."]}}